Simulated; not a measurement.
{"formula": "RuGe", "space_group": "P2_13", "property": "point defect", "of": {"defect": "As on Ge's site"}, "method": {"name": "HSE06 supercell at one k-point, with the atoms held where r²SCAN left them after a search in PBEsol, and corrected for its size", "program": "VASP 6.6.1, with our DFT code for the band gap and the permittivities, our DFT code for the step to the valence-band top, and pydefect 0.10.1 for the correction", "known_error": "Twenty donors' levels were 0.13 eV from measured ones on average, but the eight deeper than 0.1 eV were 0.3 off and the worst 1.2. Any check of this hybrid's levels against measurement, here or in the notes, used r²SCAN's step from the supercell's highest filled level to the valence-band top. None was repeated with the hybrid's own step, which is used here. That step is calculated in our DFT code, and is taken to be the same in VASP."}, "notes": ["Charges from +1 to −1 were calculated, in a supercell of 64 atoms whose images lie 9.7 Å apart. There, at one mean-value k-point, away from Γ, VASP relaxed eight defect structures with PBEsol, and then, with r²SCAN, the best at each charge that the defect held. A relaxation stops, often at its first step in the second functional, once it is predicted to gain under 4 meV more in the first or 8 meV in the second, and that gain is counted. One that runs out of steps may have up to 50 meV left. The size correction (after Kumagai and Oba) uses a static permittivity of 54, from our DFT code's perturbation theory with r²SCAN. That functional gives this crystal a direct gap of only 0.29 eV, so the permittivity is a rough one, from a coarse k-mesh that avoids the points of high symmetry.", "Only the nearest neighbours are listed, so longer bonds may be left out.", "The remaining notes are on the crystal's structure and ground state.", "In an intermetallic compound, boride, carbide or silicide of a transition metal, the gap in r²SCAN can be too wide as well as too narrow."], "caution": "Some of these results are doubtful; see the notes after them.", "structure": {"cell": {"a": 4.854}, "sites": [["Ru", "4a", 0.3727, 0.3727, 0.3727], ["Ge", "4a", 0.6639, 0.6639, 0.6639]], "relaxed_in": "r²SCAN", "starting_structure": "a calculated one from the Materials Project"}, "values": {"host_band_gap_eV": 0.61, "stable_charges": [1, 0], "transition_levels": [{"charges": "+1/0", "above_valence_band_eV": null, "below_conduction_band_eV": null}]}, "ground_state": {"method": "r²SCAN", "program": "our DFT code", "energy_above_hull_meV_per_atom": 7, "magnetic_order": "none"}, "notes_on_the_results": {"notes": ["VASP then ran HSE06 on two of the defect's structures and on the perfect cell, with the atoms held. Those are the states that were stable in r²SCAN or might become so, and the hybrid hasn't tested any other charge. The valence-band top is the perfect cell's highest level, moved by HSE06's own step from its k-point to the true top, and the gap of 0.6 eV is HSE06's by our DFT code. The step from the perfect cell's highest filled level to the valence-band top is 0.13 eV, by two HSE06 runs in our DFT code on r²SCAN's structures: the perfect supercell at its one k-point, and the crystal's own cell on a k-mesh. Having only one k-point shifts that level, usually downwards through the exact exchange, and counting the step from it cancels that error.", "A carrier that is widely spread in r²SCAN isn't shown to be localised in the hybrid. In so small a cell its exchange with itself and the size correction then make its level too deep, so that isn't settled.", "As the Fermi level rises through the gap, the defect's charge goes from +1 to 0. (+1/0) isn't settled, and came out 0.38 eV above the valence-band top and 0.23 eV below the conduction-band bottom. No negative state was found to be stable in the gap.", "Counting from the valence-band top, the study from r²SCAN's energies, in the same gap, has (+1/0) not settled.", "At a charge of +1, it has 7 Ru at 2.42 to 2.82 Å, where Ge had 7 Ru at 2.45 to 2.80 Å. At a charge of 0, with one unpaired electron and 62% of the atoms' spin on six Ru, it has 7 Ru at 2.41 to 2.82 Å, where Ge had 7 Ru at 2.45 to 2.80 Å.", "The remaining notes are on the crystal's structure and ground state.", "Learned potentials relaxed some other structures of this formula and put them higher, and DFT didn't calculate them, so one may still be lower."]}, "run_times": {"this_property": ["Our DFT code, r²SCAN single point (8 atoms, 5×5×5 k-mesh): 4 s on 4 vCPUs (AMD EPYC 9R45).", "Our DFT code, HSE06 single point with band energies, 4 runs (8 atoms, 128 k-points): from 33 s (bands at 2 k-points) to 2.5 min (bands at 15 k-points) on 16 vCPUs (AMD EPYC), summing to 7.3 min.", "Our DFT code, r²SCAN single point with band energies (8 atoms, 250 k-points, bands at 4 k-points): 8 s on 4 vCPUs (AMD EPYC).", "Our DFT code, r²SCAN DFPT permittivity and Born charges with their ground state (8 atoms, 5×5×5 k-mesh): 4.9 min on 4 vCPUs (AMD EPYC).", "Our DFT code, r²SCAN DFPT Γ-point phonons with their ground state (8 atoms, 5×5×5 k-mesh): 17 min on 4 vCPUs (AMD EPYC).", "pydefect, finite-size charge corrections, 8 runs: 2 to 3 s each on 4 vCPUs (AMD EPYC), summing to 21 s.", "Our DFT code, HSE06 single point of the perfect supercell for the step to the valence-band top (64 atoms, 1 k-point): 60 s on 16 vCPUs (Intel Xeon).", "Our DFT code, HSE06 single point with band edges for the step to the valence-band top (8 atoms, 125 k-points): 70 s on 16 vCPUs (Intel Xeon).", "Its runs, timed or not, include those on the perfect crystal, and the semilocal search for the defect's structures."]}}